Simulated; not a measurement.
{"formula": "Mn2Cu3Ge", "space_group": "P6_3/mmc", "property": "electric field gradients and quadrupole couplings", "method": {"name": "r²SCAN", "program": "dft", "known_error": "In our tests on 74 crystals, none a known magnet or with a U, 83 quadrupole couplings lay typically 10% from the measured ones, but small ones can be far off, and in four salts with nearly degenerate d orbitals Fe's Mössbauer splittings were mostly 1.6 to 3 times too large."}, "notes": ["The gradients are for atoms at rest. Vzz is the tensor's principal value of largest size. A coupling is the size of eQVzz/h, for the isotope's tabulated quadrupole moment Q (Stone, IAEA, INDC(NDS)-0833, 2021).", "The remaining notes are on the crystal's structure and ground state.", "r²SCAN can give a metal moments that are too large, or that the real one lacks, and can choose the wrong order.", "r²SCAN's large moments on Mn made several metals' volumes over 5% too large in our tests."], "caution": "Some of these results are doubtful; see the notes after them.", "values": {"sites": {"Mn": {"Vzz_1e21_V_per_m2": -1.58, "asymmetry": 0.17, "isotope": "55Mn", "quadrupole_coupling_size_MHz": 12.6, "highest_NQR_line_MHz": 3.75}, "Cu": {"Vzz_1e21_V_per_m2": -3.39, "asymmetry": 0.31, "Vzz_axis": "at right angles to c", "isotope": "63Cu", "quadrupole_coupling_size_MHz": 18.0, "highest_NQR_line_MHz": 9.17}, "Ge": {"Vzz_1e21_V_per_m2": -5.14, "asymmetry": 0.0, "isotope": "73Ge", "quadrupole_coupling_size_MHz": 24.3, "highest_NQR_line_MHz": 4.06}}}, "structure": {"cell": {"a": 4.882, "c": 7.794}, "sites": [["Mn", "4f", "1/3", "2/3", 0.0624], ["Cu", "6h", 0.8286, 0.6572, 0.25], ["Ge", "2a", 0, 0, 0]], "relaxed_in": "r²SCAN", "starting_structure": "a calculated one from the Materials Cloud three-dimensional crystals database, as copied in the data set Massive Atomic Diversity"}, "ground_state": {"method": "r²SCAN", "program": "dft", "energy_above_hull_meV_per_atom": 0, "magnetic_order": "antiferromagnetic"}, "notes_on_the_results": {"notes": ["By Löwdin's projections, Cu's d orbitals hold 9.74 electrons, and dxy + dx²−y² − (dxz + dyz)/2 − dz² is 0.00, with z along the axis of Vzz. These counts move charge from anions to cations, so they compare only between sites with like neighbours, and to about 0.03 electron. A positive imbalance makes Vzz more positive, but uneven p orbitals, which aren't counted, often outweigh it.", "At Mn and Ge, a coarser mesh of k-points may change the gradient by up to a quarter, or by 0.04 × 10²¹ V/m² where it is small.", "The gradients are those of the magnetic state, whose order, uneven filling of the orbitals or slight distortion can give a site a gradient or an asymmetry that the structure's symmetry forbids. Where it makes a site's atoms differ, the largest is given. Vzz runs from −3.39 to −2.95 at Cu. An NQR line leaves out the hyperfine field of that order, which would split it.", "The remaining notes are on the crystal's structure and ground state.", "In its magnetic order, a distortion strains the crystal by up to 0.7% and shifts atoms by up to 0.03 Å, which is averaged out in the structure that is given."]}, "run_times": {"this_property": ["r²SCAN single point with electric field gradients, 2 runs (24 atoms, spin-polarised): 43 s (280 k-points) and 71 s (600 k-points) on 16 vCPUs (AMD EPYC).", "r²SCAN single point (24 atoms, 280 k-points, spin-polarised): 60 s on 16 vCPUs (AMD EPYC).", "Together these used 46 vCPU-minutes."]}}